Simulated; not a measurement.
{"formula": "Zn2SiO4", "space_group": "I-42d", "property": "point defect", "of": {"defect": "Zn vacancy"}, "method": {"name": "HSE06 supercell at one k-point, with the atoms held where r²SCAN left them after a search in PBEsol, and corrected for its size", "program": "VASP 6.6.1, with our DFT code for the band gap and the permittivities, and pydefect 0.10.1 for the correction", "known_error": "This sort of defect wasn't checked systematically, but donors' levels deeper than 0.1 eV were 0.3 eV from measured ones on average, and anion vacancies' 0.5 eV; it binds localised holes less deeply than our study in r²SCAN, by up to 2 eV in the widest gaps."}, "notes": ["Charges from +4 to −2 were calculated, in a supercell of 56 atoms whose images lie 9.5 Å apart. There, at one mean-value k-point, away from Γ, VASP relaxed 48 defect structures with PBEsol, and then, with r²SCAN, the best at each charge that the defect held. A relaxation stops, often at its first step in the second functional, once it is predicted to gain under 4 meV more in the first or 8 meV in the second, and that gain is counted. One that runs out of steps may have up to 50 meV left. The size correction (after Kumagai and Oba) uses a static permittivity of 8.8 to 9.0 by axis.", "Only the nearest neighbours are listed, so longer bonds may be left out.", "The remaining notes are on the crystal's structure and ground state.", "The measured crystal that matches it was made under high pressure, and may be only metastable at normal pressure.", "A real form can lie above another if it is made at high pressure or temperature. DFT can also misrank two forms, as r²SCAN puts rutile above anatase, and hcp Co above bcc.", "The gap in r²SCAN is typically 20 to 30% too narrow, by our tests."], "caution": "Some of these results are doubtful; see the notes after them.", "values": {"host_band_gap_eV": 4.74, "stable_charges": null, "transition_levels": [{"charges": "+2/+1", "above_valence_band_eV": null, "below_conduction_band_eV": null}, {"charges": "+1/-1", "above_valence_band_eV": null, "below_conduction_band_eV": null}, {"charges": "-1/-2", "above_valence_band_eV": 1.55, "below_conduction_band_eV": 3.18}]}, "structure": {"cell": {"a": 7.013, "c": 6.441}, "sites": [["Zn", "8d", 0.3438, 0.25, 0.125], ["Si", "4a", 0, 0, 0], ["O", "16e", 0.0151, 0.693, 0.3921]], "relaxed_in": "r²SCAN", "starting_structure": "a measured one from the Crystallography Open Database"}, "ground_state": {"method": "r²SCAN", "program": "our DFT code", "energy_above_hull_meV_per_atom": 16, "magnetic_order": "none"}, "notes_on_the_results": {"notes": ["VASP then ran HSE06 on seven of the defect's structures and on the perfect cell, with the atoms held. Those are the states that were stable in r²SCAN or might become so, and the hybrid hasn't tested any other charge. The valence-band top is the perfect cell's highest level, moved by r²SCAN's step from its k-point to the true top, and the gap of 4.7 eV is HSE06's by our DFT code.", "At a charge of 0 its lowest structure was run only without spin, between two states that have spin. So a lower state there may have been missed, and the level that skips it isn't settled.", "A hybrid can put a charge's structures and spins in another order than r²SCAN does, and tends to favour bonds between anions. So any other one that r²SCAN had relaxed was to be repeated too, if by r²SCAN's differences of energy it would come within 0.2 eV of being stable in HSE06, or within 0.8 eV where it has more such bonds than r²SCAN's choice. That added one run, at a charge of +2, but that changes none of the stable states.", "As the Fermi level rises through the gap, the defect's charge seems to go from +2 to +1, then −1, then −2. (−1/−2) lies 1.55 eV above the valence-band top and 3.18 eV below the conduction-band bottom.", "At a charge of −2, its 4 nearest O (at first 1.96 Å away) move about 0.1 Å outwards. At a charge of −1, with one unpaired electron and 75% of the atoms' spin on one O, its 4 nearest O (at first 1.96 Å away) move about 0.1 Å outwards. At a charge of +1, with one unpaired electron and 77% of the atoms' spin on one O, one O atom nearby moves 2.2 Å, into the empty site, and then has 1 O at 1.37 Å. At a charge of +2, one O atom nearby moves 2.5 Å, into the empty site, and then has 2 O at 1.49 to 1.53 Å.", "At a charge of +3, HSE06 leaves a force of 1.8 eV/Å, net of any in the perfect cell, on an atom of a localised state that misses being stable by 0.23 eV, so that state might gain up to some tenths of an eV by relaxing. With self-interaction taken out, the study in r²SCAN traps a hole 2.17 eV from the valence-band top, at a charge of −1. Methods can differ by half an eV or more on such a carrier, even on one structure.", "Where this defect's charge is +4, +3 or +1, an atom has left its site, or a carrier lies some way off, so the defect has no clear centre. The size correction's point charge is then put at whichever of several places, among the defect's parts, makes the correction largest. One point charge describes so extended a defect only roughly, so those energies and their levels are less sure.", "At a charge of 0 at least one starting structure didn't settle, or rearranged the whole cell, and is left out. At a charge of 0 or above, the vacancy's holes can bond the anions around it in many ways. So further starting structures brought those anions together, or moved one towards the empty site. The most promising new structures, if any, were also relaxed in r²SCAN, and count where it finds them clearly lower. A still lower one isn't ruled out.", "The study in r²SCAN has these doubts, which the hybrid hasn't tested. With the Fermi level at the valence-band top, Si on Zn's site and a distant vacancy of Si together may cost less, so there this vacancy may turn into such a pair.", "HSE06 often makes so wide a gap too narrow, by a few tenths of an eV or, in the widest, by over 2 eV, so levels may lie further from one edge or both than is given, and one just inside the true gap may be missed.", "At one or more charges, the potentials at the distant atoms, on which the correction for the supercell's size is aligned, disagree among themselves. So that correction is unusually uncertain there, and the values that it's likeliest to spoil aren't given.", "The remaining notes are on the crystal's structure and ground state.", "The crystal lies 16 meV per atom above another structure of this formula, a measured one (COD 9007627) in space group R-3."]}, "run_times": {"this_property": ["Our DFT code, r²SCAN single point (14 atoms, 4×4×4 k-mesh): 8 s on 4 vCPUs (AMD EPYC).", "Our DFT code, HSE06 single point with band energies (14 atoms, 32 k-points, bands at 1 k-point): 18 s on 16 vCPUs (AMD EPYC).", "Our DFT code, r²SCAN single point with band energies (14 atoms, 5×5×5 k-mesh, bands at 4 k-points): 11 s on 4 vCPUs (AMD EPYC).", "Our DFT code, r²SCAN DFPT Γ-point phonons, permittivity and Born charges with their ground state (14 atoms, 4×4×4 k-mesh, further k-points of its own for the field's response): 22 s on 16 vCPUs (AMD EPYC).", "pydefect, finite-size charge corrections, 57 runs: 2 to 4 s each on 4 vCPUs, summing to 2.1 min.", "Its runs, timed or not, include those on the perfect crystal, and the semilocal search for the defect's structures."]}}